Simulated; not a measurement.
{"formula": "CsAgUS3", "space_group": "Cmcm", "property": "electric field gradients and quadrupole couplings", "method": {"name": "r²SCAN+rVV10", "program": "dft", "known_error": "In our tests on 74 crystals, none a known magnet or with a U, 83 quadrupole couplings lay typically 10% from the measured ones, but small ones can be far off, and in four salts with nearly degenerate d orbitals Fe's Mössbauer splittings were mostly 1.6 to 3 times too large."}, "notes": ["The gradients are for atoms at rest. Vzz is the tensor's principal value of largest size. A coupling is the size of eQVzz/h, for the isotope's tabulated quadrupole moment Q (Stone, IAEA, INDC(NDS)-0833, 2021). A site's number counts its element's sites in the structure's order.", "Spin–orbit coupling is left out, which can move the gradients at and beside U. In our tests it moved some heavy elements' by next to nothing, and Bi's in Bi₂Se₃ by over half.", "The gradients are those of the magnetic state, whose order, uneven filling of the orbitals or slight distortion can give a site a gradient or an asymmetry that the structure's symmetry forbids. Where it makes a site's atoms differ, the largest is given. An NQR line leaves out the hyperfine field of that order, which would split it.", "The remaining notes are on the crystal's structure and ground state.", "A partly filled 5f shell has several states in r²SCAN, and a calculation can end in one that is up to 0.1 eV per atom above the lowest, with another gap and another ranking of the magnetic orders.", "The ground state's moments on uranium are the spins alone, without the orbital moments that spin–orbit coupling brings. The real moments on uranium, and their order, may be quite different, or they may vanish.", "r²SCAN puts the filled 5f levels of uranium too high and the empty ones too low, so the real gap may be much wider than r²SCAN's.", "The ground state's two gaps alone don't show whether spin–orbit coupling has inverted the bands.", "With spin–orbit coupling a gap in r²SCAN+rVV10 is usually too narrow, unless the bands are inverted, so it needn't be nearer the real one than the gap without.", "r²SCAN+rVV10 can choose the wrong magnetic order, or give one to a crystal that really has none."], "caution": "Some of these results are doubtful; see the notes after them.", "structure": {"cell": {"a": 4.098, "b": 15.137, "c": 10.534}, "sites": [["Cs", "4c", 0, 0.2593, 0.25], ["Ag", "4c", 0, 0.5461, 0.25], ["U", "4a", 0, 0, 0], ["S", "4c", 0, 0.9464, 0.25], ["S", "8f", 0, 0.3816, 0.5393]], "relaxed_in": "r²SCAN+rVV10", "starting_structure": "a measured one from the Crystallography Open Database"}, "values": {"sites": {"Cs": {"Vzz_1e21_V_per_m2": 7.67, "asymmetry": 0.08, "isotope": "133Cs", "quadrupole_coupling_size_MHz": 0.636, "highest_NQR_line_MHz": 0.136}, "Ag": {"Vzz_1e21_V_per_m2": -3.94, "asymmetry": 0.6}, "U": {"Vzz_1e21_V_per_m2": null}, "S1": {"Vzz_1e21_V_per_m2": -3.55, "asymmetry": 0.94, "Vzz_axis": "along c", "isotope": "33S", "quadrupole_coupling_size_MHz": 5.96, "highest_NQR_line_MHz": 3.39}, "S2": {"Vzz_1e21_V_per_m2": 5.54, "asymmetry": 0.22, "Vzz_axis": "towards a neighbouring Ag", "isotope": "33S", "quadrupole_coupling_size_MHz": 9.29, "highest_NQR_line_MHz": 4.68}}}, "ground_state": {"method": "r²SCAN+rVV10", "program": "dft", "energy_above_hull_meV_per_atom": 0, "magnetic_order": "ferromagnetic", "kind_of_order_is_decided_in_this_method": false}, "notes_on_the_results": {"notes": ["In 10²¹ V/m², Vzz comes out as +22.1 (asymmetry 0.53) at U. That isn't given as a value, since the f shell may be partly filled, and this calculation can't be relied on for which of its orbitals are filled.", "By Löwdin's projections, S1's p orbital along the axis of Vzz holds 1.53 electrons, and the two across it 1.56 each on average; S2's p orbital along the axis of Vzz holds 1.51 electrons, and the two across it 1.56 each on average. These counts move charge from anions to cations, so they compare only between sites with like neighbours, and to about 0.03 electron. In our tests an imbalance of under 0.2 electron followed the gradient poorly.", "Where the asymmetry is near 1, Vzz's sign and axis say little.", "The remaining notes are on the crystal's structure and ground state.", "The magnetic order is undecided, since the lowest states are too close to rank with confidence."]}, "run_times": {"this_property": ["r²SCAN+rVV10 single point with electric field gradients (12 atoms, 120 k-points, spin-polarised): 3.4 min on 16 vCPUs (AMD EPYC).", "r²SCAN+rVV10 single point (12 atoms, 120 k-points, spin-polarised): 3.1 min on 16 vCPUs (AMD EPYC).", "Together these used 1.7 vCPU-hours."]}}